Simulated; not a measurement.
{"formula": "CdS", "space_group": "F-43m", "property": "point defect", "of": {"defect": "interstitial Ti"}, "method": {"name": "HSE06 supercell at one k-point, with the atoms relaxed from where r²SCAN left them after a search in PBEsol, and corrected for its size, with r²SCAN's changes of energy in a larger supercell of 128 atoms", "program": "VASP 6.6.1, with our DFT code for the band gap and the permittivities, and pydefect 0.10.1 for the correction", "known_error": "Twelve levels of V to Ni in five semiconductors, none an oxide or halide, lay 0.2 eV too near the valence band on average and up to 0.75; those tests had no larger supercell and no relaxation in the hybrid. This method failed a later check on impurities of many sorts, though it would have passed without the cases in Ge. It missed 11 of 52 measured levels, and we allowed at most a fifth. With each missed one put at a band edge, it was off by 17% of the gap on average, and a guess of mid-gap by 24%. That leaves out 54 more, which it hadn't settled or hadn't been run for. Of the 33 in hosts other than Ge it missed 2, and was off by 9%, against that guess's 24%."}, "notes": ["Each charge's spin was chosen at a k-point that splits degenerate levels, and in PBEsol unless another came close there, so a higher one may be the true one. Only its likeliest places were calculated, so a lower one may have been missed. Only the nearest neighbours are listed, so longer bonds may be left out.", "The remaining notes are on the crystal's structure and ground state.", "The gap in r²SCAN is typically 20 to 30% too narrow, by our tests."], "caution": "Some of these results are doubtful; see the notes after them.", "values": {"host_band_gap_eV": 2.11, "stable_charges": null, "transition_levels": [{"charges": "+4/+3", "above_valence_band_eV": 0.3, "below_conduction_band_eV": 1.81}, {"charges": "+3/+2", "above_valence_band_eV": 1.19, "below_conduction_band_eV": 0.92}, {"charges": "+2/+1", "above_valence_band_eV": null, "below_conduction_band_eV": null}, {"charges": "+1/0", "above_valence_band_eV": null, "below_conduction_band_eV": null}], "capture_of_a_carrier": {"charge_before": 2, "captures": "hole", "zero_phonon_line_eV": 1.19, "relaxation_energy_eV": 0.66, "mean_phonon_energy_meV": 35, "huang_rhys_factor": 19.0, "classical_barrier_to_nonradiative_capture_eV": 0.1, "emission_peak_if_radiative_eV": 0.53, "emission_width_at_300_K_eV": 0.47}}, "structure": {"cell": {"a": 5.878}, "sites": [["Cd", "4a", 0, 0, 0], ["S", "4c", 0.25, 0.25, 0.25]], "relaxed_in": "r²SCAN", "starting_structure": "a measured one from the Crystallography Open Database"}, "ground_state": {"method": "r²SCAN", "program": "our DFT code", "energy_above_hull_meV_per_atom": 0, "magnetic_order": "none"}, "notes_on_the_results": {"notes": ["Charges from +4 to 0 were calculated, in a supercell of 54 atoms whose images lie 12.5 Å apart. There, at one mean-value k-point, away from Γ, VASP relaxed 19 defect structures with PBEsol, and then, with r²SCAN, the best at each charge that the defect held. A relaxation stops, often at its first step in the second functional, once it is predicted to gain under 4 meV more in the first or 8 meV in the second, and that gain is counted. One that runs out of steps may have up to 50 meV left. The size correction (after Kumagai and Oba) uses a static permittivity of 9.1.", "VASP then relaxed the perfect cell and five of the defect's structures in HSE06, on the same lattice. The perfect cell's atoms hardly moved. The valence-band top is the perfect cell's highest level, moved by r²SCAN's step from its k-point to the true top, and the gap of 2.1 eV is HSE06's by our DFT code.", "With r²SCAN, VASP also relaxed the states that are stable or nearly so in a larger supercell, of 128 atoms whose images lie 16.6 Å apart, and corrected them likewise. That changed their energies by −0.23 eV at +4, −0.09 eV at +3 and −0.05 eV at +2. HSE06 wasn't run in that cell, and its energies at those charges are given the same changes. A still larger cell might move a level by up to as much again, either way.", "As the Fermi level rises through the gap, the defect's charge seems to go from +4 to +3, then +2, then +1, then 0. (+4/+3) lies 0.30 eV above the valence-band top and 1.81 eV below the conduction-band bottom. (+3/+2) lies 1.19 eV above the valence-band top and 0.92 eV below the conduction-band bottom. (+2/+1) isn't settled: at a charge of +1, a further electron may well be held like the one before it, but this method can't show by how much. (+1/0) isn't settled: at a charge of +1, a further electron may well be held like the one before it, but this method can't show by how much. It isn't known whether the defect can turn negative.", "Counting from the valence-band top, the study from r²SCAN's energies, in the same gap, has (+4/+3) at 0.56 eV; (+3/+2) at 1.16 eV; (+2/+1) not settled; (+1/0) not settled. Not all of that study's levels are settled.", "At a charge of +4, it has 4 S at 2.27 Å. At a charge of +3, with one unpaired electron and 99% of the atoms' spin on one Ti, it has 4 S at 2.37 Å. At a charge of +2, with two unpaired electrons and 95% of the atoms' spin on one Ti, it has 4 S at 2.48 Å.", "In HSE06 some of the charge is in a band at a charge of +1, so that state is left out.", "The defect's own relaxation in HSE06 gained 0.01 eV at +4, 0.01 eV at +3, 0.01 eV at +2 and 0.03 eV at 0.", "At a charge of +2 the defect can capture a hole from the valence-band top, which frees 1.19 eV. The atoms then move, by 2.5 amu^½ Å in mass-weighted distance, and give 0.66 eV to phonons, so the emission peaks at 0.53 eV. Of that relaxation, 0.23 eV is the correction for the cell's size, mostly for the ions' polarisation beyond it. The motion and its forces are only those within the cell. By the forces that set off that motion, the phonons' mean energy is 35 meV, and so the Huang–Rhys factor is 19. That makes the band 0.36 eV wide at half its height in the cold, and 0.47 eV at 300 K. The two states' parabolas cross 0.10 eV up, which is the classical barrier to capture without light. Any error in HSE06's gap passes into these energies. Stiff modes rule the phonons' mean energy, so the Huang–Rhys factor is a lower bound. This isn't the light of a transition within Ti's own d or f shells, which wasn't calculated. In our one test, HSE06 put the emission of C in GaN 0.6 eV too low.", "Where Ti has a partly filled d or f shell, its levels are less sure, since its starting structures and spins come from semilocal functionals, and a hybrid too can misplace such a shell. That near the valence-band top, and at so high a charge, (+4/+3) may not lie in the gap at all, given the error of the correction for the cell's size.", "These further numbers aren't settled. A state at a charge of +1 isn't counted, since some of the charge is in a band. If it is counted, then by HSE06's own states, at +4, +3, +2, +1 and 0, (+2/+1) lies 0.34 eV inside the conduction band, and (+1/0) lies 1.36 eV inside the conduction band. The energy of so spread an electron depends on the cell. At its one k-point, the perfect crystal's lowest empty level lies 0.95 eV above the conduction-band bottom, and the electron gains up to 0.10 eV by exchange with itself.", "Another form of this crystal is 3 meV per atom lower, so this one may be unstable to a distortion that this supercell can't hold.", "This defect has no settled list of stable charges in HSE06 or DD-RSH-CAM, so the functionals aren't compared on those, or on whether it has donor or acceptor levels. Of the levels that can be compared, (+4/+3) differs most: r²SCAN, HSE06 and DD-RSH-CAM put it 27%, 14% and 4% of the way up their gaps, and differ by 23% of the gap. Levels that aren't settled in r²SCAN, HSE06 or DD-RSH-CAM are left out of this comparison, and the functionals may differ more on those. These results aren't independent: each hybrid starts from r²SCAN's structures and spins and tries no other charge, and r²SCAN takes HSE06's band edges.", "Across a series of dopants between the atoms in this crystal, r²SCAN, HSE06 and DD-RSH-CAM mostly agree on the trend of the levels that all three give as values. Among 5 dopants, 17 pairs of those levels have the same charges and lie at least 5% of the gap apart in some functional, and all three put 16 of these pairs in the same order. That leaves out any level that one of them doesn't settle, on which they may agree less."]}, "run_times": {"this_property": ["Our DFT code, r²SCAN single point (2 atoms, 6×6×6 k-mesh): 3 s on 4 vCPUs (AMD EPYC).", "Our DFT code, HSE06 single point (2 atoms, 6×6×6 k-mesh): 4 s on 16 vCPUs (AMD EPYC).", "Our DFT code, r²SCAN single point with band energies (2 atoms, 7×7×7 k-mesh, bands at 4 k-points): 4 s on 4 vCPUs (AMD EPYC).", "Our DFT code, r²SCAN DFPT Γ-point phonons, permittivity and Born charges with their ground state (2 atoms, 7×7×7 k-mesh, 9×9×9 k-mesh for the density and further k-points of its own for the field's response): 11 s on 4 vCPUs (AMD EPYC).", "pydefect, finite-size charge corrections, 27 runs: 2 to 4 s each on 4 vCPUs (AMD EPYC), summing to 78 s.", "Its runs, timed or not, include those on the perfect crystal, and the semilocal search for the defect's structures."]}}